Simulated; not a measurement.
{"formula": "RhPdSn6", "space_group": "C2/m", "property": "relaxed structure and formation energy", "method": {"name": "r²SCAN", "program": "dft", "known_error": "On alloys and other crystals with few anions or none in our tests, it missed measured formation enthalpies by 0.05 eV per atom and volumes by 1.5% on average. Its competing phases and elements may have used any of our builds. Put on one zero, their energies agreed within 0.13 meV per atom in nine of ten, but about one magnetic run in fifty ended in another state."}, "notes": ["A learned potential took the relaxation's first steps, and DFT finished it. No distortion of lower symmetry was looked for, except any that an order of spins or orbitals brings, so the crystal may be unstable against one.", "The values with spin–orbit coupling rest on a further run, with no atom moved. All the others leave it out.", "The hull is built from a list of measured and predicted phases of these elements, in the same method. Most of those were relaxed by a learned potential and then loosely by DFT, which in a few left the potential's cell as it was.", "In our tests the cohesive energies of 22 transition metals missed by 0.4 eV per atom on average, and a compound carries its elements' errors in proportion.", "The states at the Fermi level are averaged over about 0.1 eV.", "A label such as Sn1 counts that element's sites, in the structure's order.", "The formation energy is relative to fcc Rh, fcc Pd (ferromagnetic in r²SCAN, unlike the real metal; the moments lower that metal by about 10 meV per Pd atom) and grey Sn.", "Our list of phases has no other structure of this formula, so none was compared.", "r²SCAN puts grey tin, the reference for Sn, about 0.1 eV per atom too far below white tin, the metal (against the real difference in Mehl et al., arXiv:2010.07168). So a metal's formation energy can be about 0.1 eV too high for each Sn atom, as our fit to measured intermetallics also finds, with a wide scatter. That changes its energy above the hull only where elemental Sn is a competing phase."], "values": {"formation_energy_eV_per_atom": -0.195, "energy_above_hull_meV_per_atom": 84, "cohesive_energy_eV_per_atom": 3.83, "band_gap_eV": 0.0, "states_at_fermi_level_per_eV_per_atom": 0.27, "unenhanced_sommerfeld_coefficient_mJ_per_K2_per_mol_of_atoms": 0.65, "density_g_per_cm3": 7.98, "volume_Å3_per_atom": 23.96, "magnetic_order": "none", "formation_energy_with_spin_orbit_eV_per_atom": -0.189, "band_gap_with_spin_orbit_eV": 0.0, "states_at_fermi_level_with_spin_orbit_per_eV_per_atom": 0.28, "dimensions_of_bonding": 3, "is_polar": false, "nearest_neighbours_Å": {"Rh–Sn": 2.67, "Pd–Sn": 2.7}, "neighbours": {"Rh": "8 Sn (2 at 2.67, 4 at 2.78 and 2 at 2.79 Å) [cube]", "Pd": "8 Sn (2 at 2.70, 2 at 2.81 and 4 at 2.82 Å) [cube]", "Sn1": "1 Rh at 2.79 Å, 2 Pd at 2.82 Å and 6 Sn at 3.13 to 3.35 Å", "Sn2": "1 Rh at 2.67 Å, 1 Pd at 2.70 Å (Rh–Sn–Pd 177°) and 6 Sn (3 at 3.11, 1 at 3.13 and 2 at 3.16 Å)", "Sn3": "2 Rh at 2.78 Å, 1 Pd at 2.81 Å and 6 Sn (3 at 3.11, 1 at 3.19 and 2 at 3.27 Å)"}, "lowest_mixture_of_other_formulas": [{"formula": "PdSn2", "space_group": "Fm-3m", "share_of_atoms": 0.375, "formation_energy_eV_per_atom": -0.338, "structure_is_by_analogy": true}, {"formula": "RhSn2", "space_group": "Fm-3m", "share_of_atoms": 0.375, "formation_energy_eV_per_atom": -0.407, "structure_is_by_analogy": true}, {"formula": "Sn", "share_of_atoms": 0.25}], "energy_above_that_mixture_meV_per_atom": 84}, "structure": {"cell": {"a": 13.327, "b": 4.541, "c": 7.864, "beta": 126.33}, "sites": [["Rh", "2a", 0, 0, 0], ["Pd", "2d", 0, 0.5, 0.5], ["Sn", "4i", 0.0944, 0, 0.7645], ["Sn", "4i", 0.2489, 0, 0.257], ["Sn", "4i", 0.4121, 0, 0.748]], "relaxed_in": "r²SCAN", "before_relaxation": {"source": "a calculated one from the Alexandria database", "space_group": "C2/m", "cell": {"a": 13.412, "b": 4.577, "c": 7.964, "beta": 126.3}, "sites": [["Rh", "2a", 0, 0, 0], ["Pd", "2d", 0, 0.5, 0.5], ["Sn", "4i", 0.0955, 0, 0.7659], ["Sn", "4i", 0.2491, 0, 0.2579], ["Sn", "4i", 0.4125, 0, 0.7482]]}}, "notes_on_the_results": {"notes": ["The PdSn₂ in the mixture lies 7 meV per atom below a measured form, which is in space group I4_1/acd (COD 1536200).", "No lower state came from starting with parallel or opposed spins."]}, "run_times": {"relaxation_and_ground_state": ["The learned potential PET-MAD, first guess at the structure, which DFT may not use (8 atoms): 11 s on 4 vCPUs (Intel Xeon).", "r²SCAN single point, 4 runs (8 atoms): from 9 s (45 k-points, spin-polarised) to 15 s (240 k-points, light settings) on 4 vCPUs (AMD EPYC), summing to 48 s.", "r²SCAN single point, 7 runs: from 5 s (8 atoms, 192 k-points, spin-polarised, light settings) to 38 s (16 atoms, 120 k-points, spin-polarised, light settings) on 16 vCPUs, summing to 2.2 min.", "r²SCAN relaxation (8 atoms, 192 k-points, 5 steps): 11 s on 16 vCPUs (AMD EPYC).", "r²SCAN single point with band energies (8 atoms, 240 k-points, bands at 296 k-points): 13 s on 16 vCPUs (AMD EPYC).", "r²SCAN single point with density of states (8 atoms, 108 k-points, 864-point k-mesh for the density of states): 7 s on 16 vCPUs (Intel Xeon).", "r²SCAN+SOC single point with density of states (8 atoms, 108 k-points, 864-point k-mesh for the density of states): 34 s on 16 vCPUs (Intel Xeon).", "Together these used 57 vCPU-minutes."]}}